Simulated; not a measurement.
{"property": "binding of a point defect to a dislocation", "host": "Si", "host_structure": "diamond-cubic", "dislocation": "perfect 60° dislocation", "burgers_vector": "1/2⟨110⟩, 3.85 Å long", "line": "⟨110⟩", "glide_plane": "{111}", "form": "glide set, with a 5/7 ring and its core atoms paired along the line (rings as seen along the line)", "defect": "W in place of Si", "series": ["Substitutes for Si, and its vacancy, at the perfect 60° dislocation (glide set) in Si, by defect", "W in place of Si at the dislocations of Si, by dislocation", "Substitutional W at the perfect 60° dislocation (glide set) in diamond-cubic elements, by host"], "definition": "The defect's energy in the perfect crystal less that at its best place found at the core, each over the same cell without it, so that a positive value means attraction. The defect is defined by the atoms added and removed, and may take any shape. The main value has the Fermi level at the middle of each method's own gap, and on each side the charge that HSE06 makes stable there, among those found. The cores' own bands keep their filling.", "cell": "A periodic cell of 576 atoms, 15.4 Å long along the line, has two straight dislocations of opposite sign. Each lies 18 Å from the nearest other, and the cell was strained to cancel its mean stress, except along the line. They were begun undissociated, and the cell is too small for widely split partials. One dislocation takes the defect.", "method": "Plane-wave PAW DFT in our DFT code, at 0 K, with no vibrations or spin–orbit coupling. Every run has a cutoff of 330 eV (the middle of its fade, and below the program's default for many elements) and Gaussian smearing of 0.01 eV. r²SCAN relaxed the structures, at its own lattice. The values in HSE06 and a dielectric-dependent r²SCAN hybrid (8.5% exact exchange, which is 1/ε∞ in r²SCAN) are single points on those. Each supercell's energy follows our DFT code's search for lower electronic states, magnetic ones included. The reference is a perfect supercell of 576 atoms with the same length along the line. Forces are under 0.02 eV/Å, at the k-point (¼, ¼, ¼). Charged cells have Kumagai and Oba's correction, with r²SCAN's static permittivity (a mean of 11.7), and the two cells are aligned by the potential at the atoms farthest from the cores. A charge counts only where our own test finds its carriers bound to the defect, and not spread through the cell or along a core. A carrier that only a hybrid's own relaxation would trap is missed.", "search": "At the core the learned potential PET-MAD made 79 relaxations, from unlike sites and from random leaps. At each charge of the main search another learned potential relaxed 59 starts. DFT relaxed 18 structures: the lowest of those and some sites picked for their strain or bonding, and at other charges its own lowest and some with a bond opened. The perfect crystal was searched likewise, with 13 in DFT.", "known_errors": "This kind of calculation missed its small check against measurements. In Si, r²SCAN binds neutral O 44% and neutral B 90% more strongly than measured, and neutral Au 53% more weakly, though measurements average over sites. A weaker check of sites, mostly against images of nitride alloys, passed with 9 of 10: in eight cases in GaN, AlN and diamond (four from one experiment) r²SCAN puts the solute on the observed side of the core, as its size alone would, and in GaN it picks the dislocation that gathers more Al, but not the one that gathers more Mg. Binding energies in other hosts, and the charge levels, are unchecked. In 15 repeats, a cell with 1.8 times the atoms changed r²SCAN's binding by 0.025 eV (3%) on average, and by up to 0.08 eV (20%) for a charged dopant in GaAs. In 5, a longer line changed it by 0.016 eV (1%) on average. In 29 random cases, two searches from different seeds, one twice as wide and neither with exchanges of atoms, gave main values within 0.05 eV in 25. For a vacancy and an interstitial in SiC they differed by 0.6 and 0.7 eV (19 and 66%). In 6 cases the energy at some charge differed by over 0.1 eV, so the other charges and the levels are less sure. On 67 bindings in 14 semiconductors, r²SCAN in VASP differed by 0.024 eV (2%) on average, and at most by 0.18 eV (43%), for Cu in InP. That leaves out five in which VASP ended in another spin state, and those in which it gave no value. In 58 tests of r²SCAN, PBEsol and RPBE on small cells, these settings gave forces within 0.5% of those at 600 eV with the default cores.", "doubts": ["Some of these results are doubtful; see the notes after them."], "charge": {"at_the_core": 0, "in_the_perfect_crystal": 0}, "binding_energy_eV": {"r²SCAN": 1.06, "HSE06": 1.11, "dielectric-dependent r²SCAN hybrid": 0.99}, "agreement": "All find attraction. They span 0.12 eV, or 11% of their mean size.", "by_charge": {"+2": {"r²SCAN at the core": "7 Si at 2.38–2.75 Å, 0.0 μB, but not stable while the clean core is neutral, so the core itself may hold these carriers", "r²SCAN in the perfect crystal": "9 Si at 2.40–2.87 Å, 0.0 μB, and metastable, as freeing carriers to a band gains 0.95 eV"}, "+1": {"r²SCAN at the core": "7 Si at 2.44–2.72 Å, 1.0 μB", "r²SCAN in the perfect crystal": "9 Si at 2.41–2.91 Å, 1.0 μB, and metastable, as freeing carriers to a band gains 0.79 eV"}, "0": {"r²SCAN at the core": "8 Si at 2.42–3.02 Å, 0.0 μB", "r²SCAN in the perfect crystal": "4 Si at 2.44 Å, 2.0 μB", "binding_eV": {"r²SCAN": 1.06, "HSE06": 1.11}}, "−1": {"r²SCAN at the core": "6 Si at 2.36–2.63 Å, 1.0 μB, but not stable while the clean core is neutral, so the core itself may hold these carriers", "r²SCAN in the perfect crystal": "4 Si at 2.41 Å, 1.0 μB"}, "−2": {"r²SCAN at the core": "leaves electrons in a band", "r²SCAN in the perfect crystal": "4 Si at 2.39 Å, 0.0 μB, and metastable, as freeing carriers to a band gains 0.25 eV"}}, "charge_levels": {"about": "Transitions between the charges that count, in eV above the perfect crystal's valence edge, so with no shallow, hydrogen-like ones. HSE06 has only the charges that r²SCAN makes stable in or near its gap, at the core or in the crystal. The core's are given only within the window in which the clean core stays neutral, as judged by the clean array's bands and by opening a bond to trap two carriers.", "r²SCAN": {"crystal's_gap": 0.77, "in_the_perfect_crystal": "none found", "window": [0.21, 0.34], "at_the_core": "none found", "binding_eV_with_the_Fermi_level_at_the_window's_ends": [1.17, 1.06]}, "HSE06": {"crystal's_gap": 1.15, "in_the_perfect_crystal": {"0/−1": 1.11}, "window": [0.23, 0.73], "at_the_core": {"+1/0": 0.56}, "binding_eV_with_the_Fermi_level_at_the_window's_ends": [1.44, 1.11]}}, "by_place": {"about": "r²SCAN's binding at each unlike place that it relaxed, with the charge 0 there and in the perfect crystal.", "columns": ["x from the core's middle (Å)", "y", "the clean site's volume (% over the crystal's)", "nearest atoms", "binding (eV)"], "rows": [[-1.3, 1.0, 2.6, "8 Si at 2.42–3.02 Å, with 0 μB, for 2 in the crystal", 1.06], [-1.0, 1.1, 2.6, "7 Si at 2.38–2.73 Å, with 0 μB, for 2 in the crystal", 0.94], [-1.2, -0.7, 2.6, "6 Si at 2.35–2.70 Å", 0.85], [-0.2, 0.0, 1.1, "6 Si at 2.42–2.84 Å, with 0 μB, for 2 in the crystal", 0.71], [-1.1, 3.3, -9.1, "7 Si at 2.46–2.90 Å, with 0 μB, for 2 in the crystal", 0.52], [-0.5, -3.7, 15.1, "4 Si at 2.45–2.57 Å", 0.5], [-9.8, 8.7, 0.2, "4 Si at 2.44–2.45 Å", 0.05, "between the dislocations"]]}, "structures_in_r²SCAN": {"about": "Of the main states. Atoms are given in Å from the guest, with z along the line, and at the core y normal to {111}. The crystal's nearest neighbours are 2.36 Å apart. A Löwdin charge depends on its basis, and suits only a comparison of the two places.", "clean_core": {"period_ang": 7.7, "in_7.70_ang_of_line": {"rings_of_3_4_5_or_7_atoms": {"5": 5, "7": 6}, "atoms_without_their_four_usual_neighbours": {}}, "shortest_and_longest_bonds_ang": {"Si–Si": [2.28, 2.54]}, "least_and_greatest_bond_angle_deg": [91, 138]}, "at_the_core": {"ang_from_the_core's_middle": 1.7, "side": "the extra half-plane's (compressed)", "clean_site's_Voronoi_volume_percent_over_the_crystal's": 2.6, "clean_site's_neighbours": {"Si": 4}, "electron's_potential_energy_at_the_clean_site_over_the_far_atoms'_eV": 0.08, "nearest_atoms": "8 Si at 2.42–3.02 Å", "ang_off_its_site": 1.16, "host_atoms_that_moved_over_0.3_bonds": 0, "Lowdin_charge_e": 0.22, "moment_added_to_the_cell_muB": 0.0, "atoms": ["W 0.00 0.00 0.00", "Si 0.49 1.41 -1.91", "Si 0.96 -0.57 2.17", "Si -0.71 2.40 0.12", "Si -1.01 -1.73 -1.51", "Si -2.26 -1.13 0.36", "Si 2.46 -0.67 -0.55", "Si 0.39 1.72 2.05", "Si -2.71 1.32 0.16", "Si -1.02 -1.79 2.36", "Si 3.45 1.48 -0.35", "Si 2.52 2.45 1.59", "Si 2.56 2.32 -2.29", "Si -2.23 -0.97 -3.42", "Si -0.47 -4.03 -1.22"]}, "in_the_perfect_crystal": {"nearest_atoms": "4 Si at 2.44 Å", "ang_off_its_site": 0.0, "host_atoms_that_moved_over_0.3_bonds": 0, "Lowdin_charge_e": 0.45, "moment_added_to_the_cell_muB": 2.0, "guest's_Hirshfeld_moment_muB": 1.46, "relaxation_volume_from_the_cell's_pressure_ang3": 6.2, "atoms": ["W 0.00 0.00 0.00", "Si 1.15 -0.82 -1.99", "Si 1.15 -0.82 1.99", "Si 0.00 2.44 0.00", "Si -2.30 -0.81 0.00", "Si -0.01 0.00 3.87", "Si -0.01 0.00 -3.87", "Si -1.12 3.16 1.94", "Si 3.36 0.00 1.93", "Si 2.24 3.16 0.00", "Si -3.36 0.00 1.94", "Si -3.36 0.00 -1.94", "Si -1.12 3.16 -1.94", "Si -2.23 -3.17 0.00", "Si 1.12 -3.17 1.93", "Si 1.12 -3.17 -1.93", "Si 3.36 0.00 -1.93"]}}, "notes_on_the_results": {"doubts": ["In r²SCAN the clean cell would itself take up charge at that Fermi level, so the neutral line isn't the true reference there."]}, "run_times": ["r²SCAN relaxation of the host alone in the dipole's cell, with a search for lower electronic states, in our DFT code (576 atoms): 521 s on 32 vCPUs (Intel Xeon).", "a search of a defect's sites and shapes, with the learned potential PET-MAD, 2 runs (576 atoms): 308 to 534 s each on 16 vCPUs (AMD EPYC).", "r²SCAN relaxation of the defect in the dipole's cell, with a search for lower electronic states, in our DFT code, 18 runs (576 atoms): 49 to 309 s each on one H100.", "relaxations with a learned potential, and not DFT, 10 runs (576 atoms): 5 to 19 s each on one shared H100.", "r²SCAN relaxation of the host after the guest has left, in the dipole's cell, with a search for lower electronic states, in our DFT code, 5 runs (576 atoms): 28 to 36 s each on one H100.", "HSE06 single point of the defect in the dipole's cell, with a search for lower electronic states, in our DFT code, 3 runs (576 atoms): 66 to 149 s each on one H100.", "HSE06 single point of the host alone in the dipole's cell, with a search for lower electronic states, in our DFT code (576 atoms): 46 s on one H200.", "r²SCAN relaxation of carriers that the clean core traps, in the dipole's cell, with a search for lower electronic states, in our DFT code, 2 runs (576 atoms): 480 to 506 s each on 32 vCPUs (AMD EPYC).", "dielectric-dependent r²SCAN hybrid single point of the defect in the dipole's cell, with a search for lower electronic states, in our DFT code (576 atoms): 248 s on one H100.", "dielectric-dependent r²SCAN hybrid single point of the host alone in the dipole's cell, with a search for lower electronic states, in our DFT code (576 atoms): 60 s on one H200.", "r²SCAN relaxation of the host alone in the perfect supercell, with a search for lower electronic states, in our DFT code (576 atoms): 321 s on 32 vCPUs (AMD EPYC).", "r²SCAN relaxation of the defect in the perfect supercell, with a search for lower electronic states, in our DFT code, 13 runs (576 atoms): 43 to 161 s each on one H100.", "HSE06 single point of the defect in the perfect supercell, with a search for lower electronic states, in our DFT code, 3 runs (576 atoms): 59 to 161 s each on one H100.", "HSE06 single point of the host alone in the perfect supercell, with a search for lower electronic states, in our DFT code (576 atoms): 47 s on one H100.", "dielectric-dependent r²SCAN hybrid single point of the defect in the perfect supercell, with a search for lower electronic states, in our DFT code (576 atoms): 68 s on one H100.", "dielectric-dependent r²SCAN hybrid single point of the host alone in the perfect supercell, with a search for lower electronic states, in our DFT code (576 atoms): 56 s on one H200."]}